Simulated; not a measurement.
{"formula": "Ga2O3", "space_group": "C2/m", "property": "point defect", "of": {"defect": "O vacancy", "site": ["O", "4i", 0.1642, 0, 0.6092]}, "method": {"name": "HSE06 supercell at one k-point, with the atoms relaxed from where r²SCAN left them after a search in PBEsol, and corrected for its size, with r²SCAN's changes of energy in a larger supercell of 160 atoms", "program": "VASP 6.6.1, with our DFT code for the band gap and the permittivities, and pydefect 0.10.1 for the correction", "known_error": "Seven anion vacancies' levels were 0.5 eV from measured ones on average; those tests had no larger supercell and no relaxation in the hybrid."}, "notes": ["Only the nearest neighbours are listed, so longer bonds may be left out. An element's sites are numbered in the order in which the structure lists them.", "The remaining notes are on the crystal's structure and ground state.", "The gap in r²SCAN is typically 20 to 30% too narrow, by our tests."], "caution": "Some of these results are doubtful; see the notes after them.", "structure": {"cell": {"a": 12.255, "b": 3.039, "c": 5.808, "beta": 103.81}, "sites": [["Ga", "4i", 0.0905, 0, 0.2948], ["Ga", "4i", 0.3413, 0, 0.1855], ["O", "4i", 0.1642, 0, 0.6092], ["O", "4i", 0.1733, 0, 0.0635], ["O", "4i", 0.4963, 0, 0.7562]], "relaxed_in": "r²SCAN", "starting_structure": "a measured one from the Crystallography Open Database"}, "values": {"host_band_gap_eV": 4.21, "stable_charges": [2, 0], "further_charges_may_be_stable": true, "transition_levels": [{"charges": "+2/0", "above_valence_band_eV": 2.93, "below_conduction_band_eV": 1.28}]}, "ground_state": {"method": "r²SCAN", "program": "our DFT code", "energy_above_hull_meV_per_atom": 0, "magnetic_order": "none"}, "notes_on_the_results": {"notes": ["Charges from +2 to 0 were calculated, in a supercell of 80 atoms whose images lie 9.5 Å apart. There, at one mean-value k-point, away from Γ, VASP relaxed 23 defect structures with PBEsol, and then, with r²SCAN, the best at each charge that the defect held. A relaxation stops, often at its first step in the second functional, once it is predicted to gain under 4 meV more in the first or 8 meV in the second, and that gain is counted. One that runs out of steps may have up to 50 meV left. The size correction (after Kumagai and Oba) uses a static permittivity of 10.0 to 12.4 by axis. Each of three sites of O had its own search through the charges. The numbers here are for the site O1, on which the defect costs least in r²SCAN, to within 0.1 eV, in mid-gap.", "VASP then relaxed the perfect cell and three of the defect's structures in HSE06, on the same lattice. The perfect cell's atoms moved by up to 0.01 Å, which gained 0.03 eV, and the defect's structures were given the same moves beforehand. The valence-band top is the perfect cell's highest level, moved by r²SCAN's step from its k-point to the true top. The gap of 4.21 eV is HSE06's by our DFT code on r²SCAN's structure, plus the 0.03 eV by which relaxing widened it at the cell's k-point.", "With r²SCAN, VASP also relaxed the states that are stable or nearly so in a larger supercell, of 160 atoms whose images lie 12.2 Å apart, and corrected them likewise. That changed their energies by +0.14 eV at +2, −0.01 eV at +1 and −0.01 eV at 0. HSE06 wasn't run in that cell, and its energies at those charges are given the same changes.", "As the Fermi level rises through the gap, the defect's charge goes from +2 to 0. (+2/0) lies 2.93 eV above the valence-band top and 1.28 eV below the conduction-band bottom. It takes more than one electron at once (negative U), and there the charge +1 lies 0.20 eV higher. No negative state was found to be stable in the gap.", "Counting from the valence-band top, the study from r²SCAN's energies, in HSE06's gap of 4.18 eV on r²SCAN's structure, has (+2/0) at 2.79 eV.", "At a charge of +2, one Ga atom nearby moves 1.1 Å away from the site, and then has 3 O at 1.81 Å. At a charge of 0, its 3 nearest Ga (at first 1.83 to 1.94 Å away) move by up to 0.3 Å inwards.", "The defect's own relaxation in HSE06 gained 0.05 eV at +2, 0.02 eV at +1 and 0.02 eV at 0.", "The following capture's numbers are only for information, and aren't settled, since one of its two states isn't counted as stable. At a charge of 0 the defect can capture a hole from the valence-band top, which frees 2.73 eV. The atoms then move, by 3.8 amu^½ Å in mass-weighted distance, and give 1.37 eV to phonons, so the emission peaks at 1.36 eV. Of that relaxation, 0.36 eV is the correction for the cell's size, mostly for the ions' polarisation beyond it. The motion and its forces are only those within the cell. By the forces that set off that motion, the phonons' mean energy is 46 meV, and so the Huang–Rhys factor is 30. That makes the band 0.59 eV wide at half its height in the cold, and 0.70 eV at 300 K. The two states' parabolas cross 0.34 eV up, which is the classical barrier to capture without light. Any error in HSE06's gap passes into these energies. This capture is at the level (+1/0), 2.73 eV above the valence-band top and 1.48 eV below the conduction-band bottom. That isn't among the levels above, since the state at a charge of +1 misses being stable by 0.20 eV where it comes nearest. In that state, with one unpaired electron and 41% of the atoms' spin on one Ga, its 3 nearest Ga (at first 1.83 to 1.94 Å away) move by up to 0.2 Å outwards.", "No run was made at a negative charge, since the search stops where PBEsol shows no level of the defect's own for more electrons, so such a state isn't ruled out.", "The levels on the other sites are only for information, and are from r²SCAN's energies in the first supercell, counted from HSE06's valence-band top. On O2 it costs 0.16 eV more in mid-gap, and has (+2/0) at 2.92 eV. On O3 it costs 0.92 eV more in mid-gap, and has (+2/0) at 2.12 eV. Another site is within 0.1 eV of the cheapest somewhere in the gap, and its donor and deepest levels may differ from the reported site's by over 0.25 eV, so the real crystal may have both sites' levels.", "HSE06 often makes so wide a gap too narrow, by a few tenths of an eV or, in the widest, by over 2 eV, so levels may lie further from one edge or both than is given, and one just inside the true gap may be missed."]}, "run_times": {"this_property": ["Our DFT code, r²SCAN single point (10 atoms, 96 k-points): 14 s on 4 vCPUs (Intel Xeon).", "Our DFT code, HSE06 single point with band energies (10 atoms, 72 k-points, bands at 5 k-points): 32 s on 16 vCPUs (Intel Xeon).", "Our DFT code, r²SCAN single point with band energies (10 atoms, 200 k-points, bands at 4 k-points): 5 s on 4 vCPUs (Intel Xeon).", "Our DFT code, r²SCAN DFPT Γ-point phonons, permittivity and Born charges with their ground state (10 atoms, 96 k-points, further k-points of its own for the field's response): 20 s on 16 vCPUs (Intel Xeon).", "pydefect, finite-size charge corrections, 24 runs: 2 to 3 s each on 4 vCPUs, summing to 54 s.", "Its runs, timed or not, include those on the perfect crystal, and the semilocal search for the defect's structures."]}}